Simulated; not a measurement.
{"formula": "Ag2NiScF7", "space_group": "Imm2", "property": "magnetic ground state among collinear orders", "method": {"name": "r²SCAN+U (U = 2.4 eV on Ni)", "program": "dft", "known_error": "On oxides and halides with a U in our tests, it told rightly whether a magnet has a net moment or is an antiferromagnet in 158 of 184, missed measured ordered moments by 0.3 μB on average, and gave an order to 10 of 11 that really have none. Its competing phases and elements may have used one too. Put on one zero, their energies agreed within 0.13 meV per atom in nine of ten, but about one magnetic run in fifty ended in another state."}, "notes": ["The moments are spins alone, and a site's is that within a sphere whose radius is about 0.4 of its atom's shortest bond.", "In our tests on five chlorides and bromides, the gap in r²SCAN with a U was up to 1.5 eV too narrow. We have tested no fluoride, whose gap may be several eV too narrow."], "caution": "Some of these results are doubtful; see the notes after them.", "values": {"magnetic_order": "antiferromagnetic", "kind_of_order_is_decided_in_this_method": true, "net_moment_μB_per_formula_unit": 0.0, "site_moments_μB": {"Ni": [1.75, -1.75]}, "list_of_orders": [{"order": "spins opposed in all of the Ni–Ni pairs at 3.69 Å, all at 3.75 Å and none at 6.54 Å", "energy_meV_per_magnetic_atom": -9.4}, {"order": "spins opposed in all of the Ni–Ni pairs at 3.69 Å, all at 3.75 Å and half at 6.54 Å", "energy_meV_per_magnetic_atom": -9.4}, {"order": "the ground state's order (spins opposed in all of the Ni–Ni pairs at 3.69 Å, all at 3.75 Å and all at 6.54 Å)", "energy_meV_per_magnetic_atom": -9.3}, {"order": "spins opposed in none of the Ni–Ni pairs at 3.69 Å, all at 3.75 Å and half at 6.54 Å", "energy_meV_per_magnetic_atom": -5.1}, {"order": "parallel spins", "energy_meV_per_magnetic_atom": 0}]}, "structure": {"cell": {"a": 7.432, "b": 10.525, "c": 7.778}, "sites": [["Ag", "4c", 0.2421, 0, 0], ["Ag", "4d", 0, 0.2658, 0.2105], ["Ni", "4c", 0.2481, 0, 0.4618], ["Sc", "4d", 0, 0.2481, 0.7148], ["F", "2a", 0, 0, 0.371], ["F", "2b", 0, 0.5, 0.0482], ["F", "4d", 0, 0.1545, 0.944], ["F", "4d", 0, 0.3487, 0.4907], ["F", "8e", 0.1978, 0.1325, 0.6392], ["F", "8e", 0.1999, 0.3666, 0.7848]], "relaxed_in": "r²SCAN+U (U = 2.4 eV on Ni)", "starting_structure": "a calculated one from the Materials Cloud three-dimensional crystals database, as copied in the data set Massive Atomic Diversity"}, "ground_state": {"method": "r²SCAN+U", "program": "dft", "energy_above_hull_meV_per_atom": 14}, "notes_on_the_results": {"notes": ["By their coarse meshes of k-points, the list's energies can be several meV off.", "Spins are opposed in all of the Ni–Ni pairs at 3.69 Å and in all at 3.75 Å. The spins form alternating (110) layers, 3.1 Å apart. The pairs that F bridges at over 140° are Ni–F–Ni at 3.75 Å (141°), all opposed.", "This is the lowest state found from nine collinear starts. The list's distances and energies, per Ni, are from rougher runs with fewer k-points, on the structure relaxed from parallel spins. With the full k-points, and relaxed only where that promised a gain, this state lies 9.3 meV per Ni below parallel spins. Relaxing this order promised next to no gain, so its structure is the one to which the parallel start relaxed. The order that is lowest in the list has no final run to set against this one, so the pattern of the opposed spins is in doubt. The list leaves out further states, from −4.4 up."]}}